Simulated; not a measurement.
{"formula": "SrY2S4", "space_group": "Cmcm", "property": "refractive index and optical absorption", "method": {"name": "r²SCAN+rVV10 by independent particles, moved to HSE06's gap, without excitons, local fields, phonons or spin–orbit coupling", "program": "dft", "known_error": "In our tests on 54 crystals with direct gaps over 1.2 eV, it missed the refractive index measured below the gap by 3% on average, while Abbe numbers were about a quarter too high, and absorption near the edge was often only half the measured."}, "notes": ["The onsets share the error of HSE06's gap. In our tests on 150 semiconductors to which it gave 1 to 4 eV, HSE06 missed the measured gap by 0.3 eV on average, and was up to about 1 eV too narrow in ionic ones.", "Coordinates of k are in the reciprocal axes of the conventional cell.", "The remaining notes are on the crystal's structure and ground state.", "The gap in r²SCAN+rVV10 is typically 20 to 30% too narrow, by our tests."], "caution": "The crystal's structure or ground state is in some doubt; see the notes after the results.", "structure": {"cell": {"a": 3.956, "b": 12.995, "c": 13.351}, "sites": [["Sr", "4c", 0, 0.1124, 0.25], ["Y", "8f", 0, 0.3657, 0.0692], ["S", "4a", 0, 0, 0], ["S", "4c", 0, 0.4491, 0.25], ["S", "8f", 0, 0.2701, 0.615]], "relaxed_in": "r²SCAN+rVV10", "starting_structure": "a calculated one from the Alexandria database"}, "values": {"refractive_index_at_long_wavelengths": 2.33, "electronic_permittivity": 5.44, "refractive_index_at_589_nm": 2.46, "refractive_index_at_589_nm_by_polarisation": {"along a": 2.48, "along b": 2.46, "along c": 2.44}, "birefringence_at_long_wavelengths": 0.028, "birefringence_at_589_nm": 0.044, "abbe_number": null, "onset_of_direct_absorption_at_1_per_μm_eV": 2.88, "onset_above_band_gap_eV": 0.64, "onset_of_direct_absorption_at_10_per_μm_eV": 3.68, "direct_absorption_at_589_nm_per_μm": 0, "efficiency_of_an_ideal_solar_cell_0.5_μm_thick_by_direct_absorption_percent": 5.3}, "ground_state": {"method": "r²SCAN+rVV10", "program": "dft", "energy_above_hull_meV_per_atom": 15, "magnetic_order": "none"}, "notes_on_the_results": {"notes": ["Every transition is moved up by 0.58 eV, which makes the least direct gap 2.57 eV, as in HSE06. The band gap in HSE06 is 2.24 eV, and without phonons nothing is absorbed between the two.", "The transition across r²SCAN+rVV10's least direct gap, at a point near k = (0, 0.8, 0), is forbidden or nearly so: its Kane energy 2|p|²/m is under 0.01 eV. The first transition at that point whose mean Kane energy is 1 eV or more lies 0.95 eV higher.", "Direct absorption that is under 1 per μm, but can still matter in a thick piece, begins at the least direct gap of 2.57 eV.", "Some polarisation reaches 1 per μm at 2.77 eV, and at 3.32 eV all of them do, a spread of 0.56 eV. By axis, it is first reached at 2.95 eV along a, 2.77 eV along b and 3.32 eV along c.", "Up to 10 eV, the mean ε₂, smoothed by 0.1 eV, has peaks of 9.0 at 4.9 eV and 7.3 at 8.0 eV.", "The mean index rises by 0.1171 from 656 to 486 nm, for an Abbe number of 12.5, which doesn't count, since the crystal absorbs at or near those wavelengths.", "Sunlight (AM1.5G) offers 10.0 mA/cm² above the band gap of 2.24 eV, of which a film 500 nm thick on a mirror, with no reflection at its front, absorbs 3.0 by direct transitions. With only the radiative loss of a perfect absorber with that gap, a film's efficiency would be 5.3%. With so indirect a gap a real film also absorbs with a phonon's help, as silicon does, and could be far more efficient.", "The remaining notes are on the crystal's structure and ground state.", "The crystal lies 15 meV per atom above another structure of this formula, one from the Materials Project in space group Pnma."]}, "run_times": {"this_property": ["HSE06 single point with band energies (14 atoms, 24 k-points, bands at 3 k-points): 15 s on 16 vCPUs (AMD EPYC).", "r²SCAN+rVV10 single point with independent-particle optics (14 atoms, 80 k-points, 40-point k-mesh for the optics, 149 bands, k·p interpolation between the k-points): 70 s on 4 vCPUs (AMD EPYC).", "r²SCAN+rVV10 single point with independent-particle optics (14 atoms, 80 k-points, 1 k-point for the optics, 55 empty bands): 36 s on 4 vCPUs (AMD EPYC).", "Together these used 11 vCPU-minutes."]}}